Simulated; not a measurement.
{"formula": "Y4PSe3", "space_group": "I4/mmm", "property": "relaxed structure and formation energy", "method": {"name": "r²SCAN", "program": "dft", "known_error": "On compounds other than oxides and halides in our tests, it missed measured formation enthalpies by 0.06 eV per atom and volumes by 1.6% on average. Its competing phases and elements may have used any of our builds. Put on one zero, their energies agreed within 0.13 meV per atom in nine of ten, but about one magnetic run in fifty ended in another state."}, "notes": ["A learned potential took the relaxation's first steps, and DFT finished it. No distortion of lower symmetry was looked for, except any that an order of spins or orbitals brings, so the crystal may be unstable against one.", "The hull is built from a list of measured and predicted phases of these elements, in the same method. Most of those were relaxed by a learned potential and then loosely by DFT, which in a few left the potential's cell as it was.", "In our tests the cohesive energies of 22 transition metals missed by 0.4 eV per atom on average, and a compound carries its elements' errors in proportion.", "The states at the Fermi level are averaged over about 0.1 eV.", "A label such as Y1 counts that element's sites, in the structure's order.", "The formation energy is relative to hcp Y (ferromagnetic in r²SCAN, unlike the real metal; the moments lower that metal by about 40 meV per Y atom), black P (measured enthalpies usually start from red P or else from white P, which lies higher) and trigonal Se."], "structure": {"cell": {"a": 5.728, "c": 11.54}, "sites": [["Y", "4c", 0, 0.5, 0], ["Y", "4e", 0, 0, 0.235], ["P", "2a", 0, 0, 0], ["Se", "2b", 0, 0, 0.5], ["Se", "4d", 0, 0.5, 0.25]], "relaxed_in": "r²SCAN", "before_relaxation": {"source": "a calculated one, made by putting other elements into a structure from the Materials Project or the Crystallography Open Database and relaxing it with the learned potential PET-OMat", "space_group": "I4/mmm", "cell": {"a": 5.735, "c": 11.54}, "sites": [["Y", "4c", 0, 0.5, 0], ["Y", "4e", 0, 0, 0.2349], ["P", "2a", 0, 0, 0], ["Se", "2b", 0, 0, 0.5], ["Se", "4d", 0, 0.5, 0.25]]}}, "values": {"formation_energy_eV_per_atom": -2.031, "energy_above_hull_meV_per_atom": 17, "cohesive_energy_eV_per_atom": 5.46, "band_gap_eV": 0.0, "states_at_fermi_level_per_eV_per_atom": 0.37, "unenhanced_sommerfeld_coefficient_mJ_per_K2_per_mol_of_atoms": 0.87, "density_g_per_cm3": 5.47, "volume_Å3_per_atom": 23.67, "magnetic_order": "none", "dimensions_of_bonding": 3, "is_polar": false, "nearest_neighbours_Å": {"Y–P": 2.71, "Y–Se": 2.86}, "neighbours": {"Y1": "2 P at 2.86 Å and 4 Se (2 at 2.86 and 2 at 2.88 Å) [YP₂Se₄ octahedron]", "Y2": "1 P at 2.71 Å and 5 Se (4 at 2.87 and 1 at 3.06 Å) [YPSe₅ octahedron, angles 87 to 93°]", "P": "6 Y (2 at 2.71 and 4 at 2.86 Å)", "Se1": "6 Y (4 at 2.86 and 2 at 3.06 Å)", "Se2": "6 Y (4 at 2.87 and 2 at 2.88 Å)"}, "shortest_distances_of_other_pairs_Å": {"Y–Y": 3.94}, "lowest_mixture_of_other_formulas": [{"formula": "Y6PSe5", "space_group": "C2/m", "share_of_atoms": 0.75, "formation_energy_eV_per_atom": -2.045, "structure_is_from": "Alexandria"}, {"formula": "Y2PSe", "space_group": "R-3m", "share_of_atoms": 0.25, "formation_energy_eV_per_atom": -2.048, "structure_is_by_analogy": true}], "energy_above_that_mixture_meV_per_atom": 15}, "notes_on_the_results": {"notes": ["Through its 2 P and 4 Se, Y1 shares edges with 12 Y, and corners with 6 Y (Y–Se/P–Y 180°). Through its 1 P and 5 Se, Y2 shares edges with 12 Y, and corners with 6 Y (Y–P/Se–Y 173 to 180°).", "The crystal lies 17 meV per atom above another structure of this formula, one from Alexandria in space group Cmmm. That structure has a formation energy of −2.047 eV per atom and 23.8 Å³ per atom, and is listed with 8 atoms in its primitive cell. On its own mesh of k-points, that structure's gap is zero in r²SCAN.", "The relaxed crystal is itself among the listed phases, one built by analogy with a form of Y₄AsSe₃.", "No lower state came from starting with parallel spins."]}, "run_times": {"relaxation_and_ground_state": ["r²SCAN single point, 5 runs (8 atoms): from 7 s (200 k-points, light settings) to 10 s (200 k-points, spin-polarised, light settings) on 4 vCPUs (AMD EPYC), summing to 45 s.", "r²SCAN relaxation (8 atoms, 200 k-points, 4 steps): 11 s on 4 vCPUs (AMD EPYC).", "r²SCAN relaxation (8 atoms, 432 k-points, 4 steps): 10 s on 16 vCPUs (AMD EPYC).", "r²SCAN single point with band energies (8 atoms, 245 k-points, bands at 105 k-points): 18 s on 4 vCPUs (AMD EPYC).", "Together these used 7.6 vCPU-minutes."]}}